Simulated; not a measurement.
{"formula": "BaSrPuN3", "space_group": "C2/c", "property": "relaxed structure and formation energy", "method": {"name": "r²SCAN", "program": "dft", "known_error": "On compounds of Pa to Cm in our tests, with or without rVV10, it missed over 50 measured formation enthalpies by 0.07 to 0.08 eV per atom and 147 volumes by 2.2% on average."}, "notes": ["A learned potential took the relaxation's first steps, and DFT finished it. No distortion of lower symmetry was looked for, except any that an order of spins or orbitals brings, so the crystal may be unstable against one.", "The values with spin–orbit coupling rest on a further run, with no atom moved and the spins started along c. All the others leave it out. With Pa to Cm we haven't tested the coupling's effect on the formation energy against measurement, and it can differ much between functionals and between programs.", "The hull is built from a list of measured and predicted phases of these elements, in the same method. Most of those were relaxed by a learned potential and then loosely by DFT, which in a few left the potential's cell as it was.", "In our tests the cohesive energies of Th to Cm missed by up to 1 eV per atom.", "The density takes Pu's mass number as 244.", "A label such as N1 counts that element's sites, in the structure's order.", "The formation energy is relative to bcc Ba, fcc Sr (ferromagnetic in r²SCAN, unlike the real metal; the moments lower that metal by about 8 meV per Sr atom), distorted δ-Pu (not its usual form, antiferromagnetic in r²SCAN, unlike the real metal) and N₂ molecules.", "Our list of phases has no other structure of this formula, so none was compared.", "A partly filled 5f shell has several states in r²SCAN, and a calculation can end in one that is up to 0.1 eV per atom above the lowest, with another gap and another ranking of the magnetic orders.", "The moments on plutonium are the spins alone, without the orbital moment, which opposes the spin and is usually as large or larger. The real moments on plutonium, and their order, may be quite different, or they may vanish.", "Plutonium has no stable isotope, so this crystal is radioactive.", "r²SCAN can choose the wrong magnetic order, or give one to a crystal that really has none."], "structure": {"cell": {"a": 6.161, "b": 12.805, "c": 6.069, "beta": 99.38}, "sites": [["Ba", "4e", 0, 0.2438, 0.25], ["Sr", "4e", 0, 0.5761, 0.25], ["Pu", "4e", 0, 0.9377, 0.25], ["N", "4e", 0, 0.7717, 0.25], ["N", "8f", 0.2097, 0.0446, 0.5068]], "relaxed_in": "r²SCAN", "before_relaxation": {"source": "a calculated one from the Alexandria database", "space_group": "C2/c", "cell": {"a": 6.198, "b": 12.803, "c": 6.11, "beta": 100.17}, "sites": [["Ba", "4e", 0, 0.241, 0.25], ["Sr", "4e", 0, 0.5746, 0.25], ["Pu", "4e", 0, 0.9363, 0.25], ["N", "4e", 0, 0.7727, 0.25], ["N", "8f", 0.2026, 0.0439, 0.4965]]}}, "values": {"formation_energy_eV_per_atom": -1.032, "energy_above_hull_meV_per_atom": 70, "cohesive_energy_eV_per_atom": 4.6, "band_gap_eV": 0.43, "gap_is_direct": false, "least_direct_gap_eV": 0.5, "density_g_per_cm3": 7.18, "volume_Å3_per_atom": 19.68, "magnetic_order": "ferromagnetic", "kind_of_order_is_decided_in_this_method": true, "net_moment_μB_per_formula_unit": 3.0, "formation_energy_with_spin_orbit_eV_per_atom": -1.088, "band_gap_with_spin_orbit_eV": 0.35, "dimensions_of_bonding": 3, "is_polar": false, "nearest_neighbours_Å": {"Pu–N": 2.13, "Sr–N": 2.51, "Ba–N": 3.04}, "neighbours": {"Ba": "8 N at 3.04 to 3.44 Å [distorted BaN₈ cube]", "Sr": "5 N (1 at 2.51, 2 at 2.59 and 2 at 2.63 Å) [SrN₅ trigonal bipyramid]", "Pu": "5 N (3 at 2.13 and 2 at 2.31 Å) and 2 Pu at 3.43 Å [PuN₅ trigonal bipyramid]", "N1": "1 Pu at 2.13 Å, 1 Sr at 2.51 Å and 4 Ba (2 at 3.04 and 2 at 3.10 Å)", "N2": "2 Pu at 2.13 and 2.31 Å (101° apart), 2 Sr at 2.59 and 2.63 Å and 2 Ba at 3.15 and 3.44 Å"}, "shortest_distances_of_other_pairs_Å": {"Sr–Pu": 3.55, "Sr–Sr": 3.61, "Ba–Sr": 3.76, "Ba–Pu": 3.82, "Ba–Ba": 3.96}, "lowest_mixture_of_other_formulas": [{"formula": "SrPuN2", "space_group": "R-3m", "share_of_atoms": 0.667, "formation_energy_eV_per_atom": -1.328, "structure_is_by_analogy": true}, {"formula": "Ba12N7", "space_group": "P2/m", "share_of_atoms": 0.186, "formation_energy_eV_per_atom": -0.624, "structure_is_from": "our own calculations"}, {"formula": "BaN2", "space_group": "C2/c", "share_of_atoms": 0.147, "formation_energy_eV_per_atom": -0.68, "structure_is_from": "the Materials Project"}], "energy_above_that_mixture_meV_per_atom": 70}, "notes_on_the_results": {"notes": ["Through its 8 N, Ba shares faces with 2 Ba, edges with 2 Ba, 5 Sr and 5 Pu, and corners with 4 Ba, 2 Sr and 2 Pu. Through its 5 N, Sr shares edges with 5 Ba, 2 Sr and 2 Pu, and corners with 2 Ba and 5 Pu. Through its 5 N, Pu shares edges with 5 Ba, 2 Sr and 2 Pu, and corners with 2 Ba and 5 Sr.", "The band gap is indirect, from a point near k = (0.35, 0, 0.33) to the zone-boundary point k = (0, 1, 0). Both edges of the gap belong to the majority spin. The least direct gap within one spin lies at a point near k = (0.17, 1, −0.08). r²SCAN puts the filled 5f levels of plutonium too high and the empty ones too low, so the real gap may be much wider than r²SCAN's. Here k is in the reciprocal axes of the conventional cell.", "Spin–orbit coupling changes the gap by at most a third, and on average narrows the direct gaps by under a third of the least one, so the bands are taken not to be inverted by it."]}, "run_times": {"relaxation_and_ground_state": ["The learned potential PET-OMat, first guess at the structure, which DFT may not use (12 atoms): 7 s on 4 vCPUs (Intel Xeon).", "r²SCAN single point, 4 runs (12 atoms): from 26 s (48 k-points, light settings) to 2.3 min (48 k-points, spin-polarised, light settings) on 4 vCPUs (Intel Xeon), summing to 4.5 min.", "r²SCAN single point, 23 runs (spin-polarised): from 16 s (24 atoms, 24 k-points, light settings) to 3.5 min (48 atoms, 12 k-points, light settings) on 16 vCPUs, summing to 24 min.", "r²SCAN relaxation (12 atoms, 90 k-points, spin-polarised, 14 steps): 2.6 min on 16 vCPUs (Intel Xeon).", "r²SCAN single point with band energies, 2 runs (12 atoms, 192 k-points, spin-polarised): 50 s (bands at 34 k-points) and 74 s (bands at 194 k-points) on 16 vCPUs (Intel Xeon).", "r²SCAN single point with band energies (12 atoms, 48 k-points, bands at 20 k-points, spin-polarised): 1.8 min on 4 vCPUs (Intel Xeon).", "r²SCAN+SOC single point with band energies, 2 runs (12 atoms, 48 k-points): 2.2 min (bands at 20 k-points) and 8.0 min (with a search for the band edges over many further k-points) on 16 vCPUs (Intel Xeon).", "Together these used 11 vCPU-hours."]}}